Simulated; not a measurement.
{"formula": "MnPt5", "space_group": "C2/m", "property": "relaxed structure and formation energy", "method": {"name": "r²SCAN", "program": "our DFT code", "known_error": "On magnetic metals in our tests, it missed measured formation enthalpies by 0.08 eV per atom and volumes by 2% on average. Its competing phases and elements may have used one too. Put on one zero, their energies agreed within 0.13 meV per atom in nine of ten, but about one magnetic run in fifty ended in another state."}, "notes": ["A learned potential took the relaxation's first steps, and DFT finished it. No distortion of lower symmetry was looked for, except any that an order of spins or orbitals brings, so the crystal may be unstable against one.", "The values with spin–orbit coupling rest on a further run, with no atom moved and the spins started along c. All the others leave it out. In our tests on six compounds, our DFT code and VASP differed by 0.01 eV per atom on average in the coupling's effect on the formation energy.", "The hull is built from a list of measured and predicted phases of these elements, in the same method. Most of those were relaxed by a learned potential and then loosely by DFT, which in a few left the potential's cell as it was.", "In our tests the cohesive energies of 22 transition metals missed by 0.4 eV per atom on average, and a compound carries its elements' errors in proportion.", "The states at the Fermi level are averaged over about 0.1 eV.", "A label such as Pt1 counts that element's sites, in the structure's order.", "The formation energy is relative to antiferromagnetic δ-Mn (lower in r²SCAN than its usual form) and fcc Pt.", "A non-collinear magnetic order, of which none was calculated, may be lower.", "r²SCAN can give a metal moments that are too large, or that the real one lacks, and can choose the wrong order."], "caution": "Some of these results are doubtful; see the notes after them.", "structure": {"cell": {"a": 4.793, "b": 8.395, "c": 4.792, "beta": 109.63}, "sites": [["Mn", "2a", 0, 0, 0], ["Pt", "2d", 0, 0.5, 0.5], ["Pt", "4g", 0, 0.3351, 0], ["Pt", "4h", 0, 0.1659, 0.5]], "relaxed_in": "r²SCAN", "before_relaxation": {"source": "a calculated one from the Alexandria database", "space_group": "C2/m", "cell": {"a": 4.824, "b": 8.434, "c": 4.814, "beta": 109.23}, "sites": [["Mn", "2a", 0, 0, 0], ["Pt", "2d", 0, 0.5, 0.5], ["Pt", "4g", 0, 0.3352, 0], ["Pt", "4h", 0, 0.1655, 0.5]]}}, "values": {"formation_energy_eV_per_atom": -0.315, "energy_above_hull_meV_per_atom": 42, "cohesive_energy_eV_per_atom": 5.59, "band_gap_eV": 0.0, "states_at_fermi_level_per_eV_per_atom": 1.05, "unenhanced_sommerfeld_coefficient_mJ_per_K2_per_mol_of_atoms": 2.48, "density_g_per_cm3": 18.84, "volume_Å3_per_atom": 15.13, "magnetic_order": "antiferromagnetic", "kind_of_order_is_decided_in_this_method": true, "net_moment_μB_per_formula_unit": 0.0, "formation_energy_with_spin_orbit_eV_per_atom": -0.3, "band_gap_with_spin_orbit_eV": 0.0, "states_at_fermi_level_with_spin_orbit_per_eV_per_atom": 1.03, "dimensions_of_bonding": 3, "is_polar": false, "nearest_neighbours_Å": {"Mn–Pt": 2.76, "Pt–Pt": 2.76}, "neighbours": {"Mn": "12 Pt (2 at 2.76, 8 at 2.77 and 2 at 2.81 Å) [cuboctahedron]", "Pt1": "2 Mn at 2.76 Å and 10 Pt (8 at 2.77 and 2 at 2.80 Å) [cuboctahedron]", "Pt2": "9 Pt (2 at 2.76, 3 at 2.77 and 4 at 2.79 Å) and 3 Mn (2 at 2.77 and 1 at 2.81 Å) [cuboctahedron]", "Pt3": "10 Pt at 2.76 to 2.80 Å and 2 Mn at 2.77 Å [cuboctahedron]"}, "lowest_mixture_of_other_formulas": [{"formula": "MnPt7", "space_group": "Fm-3m", "share_of_atoms": 0.667, "formation_energy_eV_per_atom": -0.272, "structure_is_from": "OQMD"}, {"formula": "MnPt3", "space_group": "Pm-3m", "share_of_atoms": 0.333, "formation_energy_eV_per_atom": -0.515, "structure_is_from": "the Materials Project"}], "energy_above_that_mixture_meV_per_atom": 38}, "notes_on_the_results": {"notes": ["The crystal lies 42 meV per atom above another structure of this formula, one from Alexandria in space group Cmmm. That structure has a formation energy of −0.357 eV per atom and 15.1 Å³ per atom, and is listed with 6 atoms in its primitive cell. On its own mesh of k-points, that structure's gap is zero in r²SCAN.", "In its magnetic order, a distortion shifts atoms by up to 0.02 Å, which is averaged out in the structure that is given."]}, "run_times": {"relaxation_and_ground_state": ["The learned potential PET-OMat, first guess at the structure, which DFT may not use (6 atoms): 12 s on 4 vCPUs (AMD EPYC).", "Our DFT code, r²SCAN single point, 2 runs (6 atoms, spin-polarised): 12 s (96 k-points) and 18 s (8×8×8 k-mesh, light settings) on 4 vCPUs (AMD EPYC).", "Our DFT code, r²SCAN single point, 10 runs (spin-polarised): from 11 s (12 atoms, 256 k-points, light settings) to 86 s (24 atoms, 288 k-points) on 16 vCPUs (AMD EPYC), summing to 4.5 min.", "Our DFT code, r²SCAN relaxation, 6 runs (spin-polarised): from 20 s (12 atoms, 216 k-points, 5 steps) to 95 s (24 atoms, 288 k-points, 4 steps) on 16 vCPUs (AMD EPYC), summing to 4.4 min.", "Our DFT code, r²SCAN single point with band energies (24 atoms, 288 k-points, bands at 202 k-points, spin-polarised): 2.5 min on 16 vCPUs (AMD EPYC).", "Our DFT code, r²SCAN single point with density of states (24 atoms, 50 k-points, 400-point k-mesh for the density of states, spin-polarised): 51 s on 16 vCPUs (AMD EPYC).", "Our DFT code, r²SCAN+SOC single point with density of states (24 atoms, 50 k-points, 400-point k-mesh for the density of states): 22 min on 16 vCPUs (AMD EPYC).", "Together these used 9.1 vCPU-hours."]}}